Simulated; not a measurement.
{"formula": "NaOsF8", "space_group": "P4/nmm", "property": "refractive index and optical absorption", "method": {"name": "r²SCAN by independent particles, moved to HSE06's gap, without excitons, local fields, phonons or spin–orbit coupling", "program": "dft", "known_error": "We have no test on magnets, and in our tests on 54 other crystals with direct gaps over 1.2 eV, it missed the refractive index measured below the gap by 3% on average."}, "notes": ["Spin–orbit coupling, which is left out, may change the gap and this spectrum.", "The onsets share the error of HSE06's gap. In our one test on a magnet of a 4d or 5d metal HSE06's gap was about 2 eV wider than the measured one, and in 44 magnetic insulators of 3d metals it missed by 0.7 eV on average.", "The remaining notes are on the crystal's structure and ground state.", "The magnetic orders were compared without spin–orbit coupling, which is strong on Os, and can change which is lowest.", "r²SCAN can choose the wrong magnetic order, or give one to a crystal that really has none."], "caution": "Some of these results are doubtful; see the notes after them.", "values": {"refractive_index_at_long_wavelengths": 1.75, "electronic_permittivity": 3.07, "refractive_index_at_589_nm": 1.8, "refractive_index_at_589_nm_by_polarisation": {"across c": 1.81, "along c": 1.79}, "birefringence_at_long_wavelengths": 0.04, "birefringence_at_589_nm": 0.016, "abbe_number": 15, "onset_of_direct_absorption_at_1_per_μm_eV": 2.85, "onset_above_band_gap_eV": 0.03, "onset_of_direct_absorption_at_10_per_μm_eV": 2.87, "direct_absorption_at_589_nm_per_μm": 0, "efficiency_of_an_ideal_solar_cell_0.5_μm_thick_by_direct_absorption_percent": 1.7}, "structure": {"origin_choice": 2, "cell": {"a": 7.114, "c": 4.799}, "sites": [["Na", "2a", 0.75, 0.25, 0], ["Os", "2c", 0.25, 0.25, 0.3994], ["F", "8i", 0.25, 0.0231, 0.6057], ["F", "8j", 0.0911, 0.0911, 0.1828]], "relaxed_in": "r²SCAN", "starting_structure": "a guess, made by putting other elements into another crystal's structure, and relaxing or resizing it with learned potentials"}, "ground_state": {"method": "r²SCAN", "program": "dft", "energy_above_hull_meV_per_atom": 0, "magnetic_order": "antiferromagnetic"}, "notes_on_the_results": {"notes": ["Every transition is moved up by 1.47 eV, which makes the least direct gap 2.85 eV, as in HSE06. The band gap in HSE06 is 2.82 eV, and without phonons nothing is absorbed between the two.", "The transition across r²SCAN's least direct gap is forbidden or nearly so: its Kane energy 2|p|²/m is under 0.01 eV. No transition at that point up to 3.0 eV higher has a mean Kane energy of 1 eV. But absorption is strong just above that gap, so the transition across the least direct gap doesn't describe the edge.", "Some polarisation reaches 1 per μm at 2.85 eV, and each has done so by 3.73 eV. But they don't all reach it at once until 4.13 eV. By axis, it is first reached at 3.72 eV across c and 2.85 eV along c.", "Up to 10 eV, the mean ε₂, smoothed by 0.1 eV, has 5 peaks, of which the lowest in energy and the most prominent are 0.94 at 4.7 eV, 2.5 at 5.5 eV, 4.3 at 8.1 eV and 4.9 at 9.5 eV.", "Sunlight (AM1.5G) offers 3.0 mA/cm² above the band gap of 2.82 eV, of which a film 500 nm thick on a mirror, with no reflection at its front, absorbs 0.7. With only the radiative loss of a perfect absorber with that gap, a film's efficiency would be 1.7%. That is as uncertain as the absorption near the edge.", "The shift exceeds the gap that it corrects, so the strength of the absorption near the edge is uncertain. Where that absorption is strong, the index is uncertain too, even at long wavelengths. In a magnet one shift for all transitions is crude, and those within an ion's own shell, which colour many such crystals, are missing. If p, d or f levels of Os form a band edge, spin–orbit coupling mixes them, which can brighten a weak or forbidden transition, though not one that parity forbids, and can shrink the spread between polarisations.", "The remaining notes are on the crystal's structure and ground state.", "Without a U, the gap in r²SCAN of a compound with moments on an open d shell can be several times too narrow."]}, "run_times": {"this_property": ["HSE06 single point with band energies (40 atoms, 3×3×3 k-mesh, bands at 6 k-points, spin-polarised): 1.8 min on 32 vCPUs (Intel Xeon).", "r²SCAN single point with independent-particle optics (40 atoms, 100 k-points, 50-point k-mesh for the optics, 291 bands, k·p interpolation between the k-points, spin-polarised): 2.5 min on 16 vCPUs (Intel Xeon).", "r²SCAN single point with independent-particle optics (40 atoms, 100 k-points, 1 k-point for the optics, 70 empty bands, spin-polarised): 46 s on 16 vCPUs (Intel Xeon).", "Together these used 1.8 vCPU-hours."]}}